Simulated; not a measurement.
{"formula": "CaMnNiGe2", "space_group": "I-4m2", "property": "orbital make-up of the electronic states", "method": {"name": "r²SCAN, with Löwdin's projections of the states", "program": "our DFT code", "known_error": "In our tests on 61 crystals, our DFT code and VASP agreed within 0.05 eV on a centre and 1 point on a share nine times in ten, but another choice of orbitals often changes a share by 10 to 60% of itself, and typically moves a centre by 0.1 eV, or by 0.3 for an early metal's d and 0.7 for a metal's p."}, "notes": ["Our DFT code projects the states on free atoms' orbitals, made orthogonal by Löwdin's method, and our own script averages over energy, so counts and shares are approximate.", "A shell's centre is the mean energy of the middle 80% of its filled states, over all its element's atoms, and its marks are the means around their 10% and 90% points. Its count includes its share of the bonds, so a formally empty shell has one too.", "Energies are from the Fermi level, and states are counted down to −12 eV, or −17 for Ge 4s and Ge 4p. A shell may have gaps between its marks, so its centre is a mean and needn't be a level. Weight in a distant band can pull a mark far out, and the centre too.", "Densities of states are of both spins, and are converged to about 5%, except beside narrow peaks and in dips. Those at the Fermi level are averaged over about 0.1 eV, so beside a steep edge they take in its tail.", "The rest of the states lies in shells that aren't named, such as most elements' outer s, or in no orbital, as between the atoms. Most metals' empty p shells aren't projected on, so their neighbours' counts and shares take in part of that weight.", "The empty d shell of Ca is projected on for the shares, and not for the counts.", "The d shell of Ca is wide enough to take in part of the neighbours' states, so its weight at the Fermi level can be too high.", "The remaining notes are on the crystal's structure and ground state.", "r²SCAN can give a metal moments that are too large, or that the real one lacks, and can choose the wrong order."], "caution": "The crystal's structure or ground state is in some doubt; see the notes after the results.", "structure": {"cell": {"a": 4.029, "c": 10.642}, "sites": [["Ca", "2a", 0, 0, 0], ["Mn", "2c", 0, 0.5, 0.25], ["Ni", "2d", 0, 0.5, 0.75], ["Ge", "4e", 0, 0, 0.3803]], "relaxed_in": "r²SCAN", "starting_structure": "a calculated one from the Alexandria database"}, "values": {"filled_shells": {"Mn 3d": {"electrons_per_atom": 5.7, "centre_eV": -2.93, "lower_mark_eV": -4.4, "upper_mark_eV": -1.0}, "Ni 3d": {"electrons_per_atom": 8.9, "centre_eV": -1.87, "lower_mark_eV": -3.1, "upper_mark_eV": -0.8}, "Ge 4s": {"electrons_per_atom": 1.5, "centre_eV": -9.05, "lower_mark_eV": -10.6, "upper_mark_eV": -4.6}, "Ge 4p": {"electrons_per_atom": 3.5, "centre_eV": -3.06, "lower_mark_eV": -5.7, "upper_mark_eV": -0.8}}, "states_at_the_fermi_level_per_eV_per_atom": 0.39, "mean_states_per_eV_per_atom_in_ranges_from_the_fermi_level": {"−1.5 to 0 eV": 0.73, "−0.3 to 0 eV": 0.49, "0 to 0.3 eV": 0.33, "0 to 1.5 eV": 0.49}, "shares_at_the_fermi_level_percent": {"Ni 3d": 30, "Ge 4p": 29, "Mn 3d": 23, "Ca 3d": 10, "Ge 4s": 3, "the rest": 6}, "states_at_the_fermi_level_per_eV_per_atom_of_its_element": {"Ca 3d": 0.19, "Mn 3d": 0.44, "Ni 3d": 0.59, "Ge 4s": 0.026, "Ge 4p": 0.28}}, "ground_state": {"method": "r²SCAN", "program": "our DFT code", "energy_above_hull_meV_per_atom": 28, "magnetic_order": "antiferromagnetic"}, "notes_on_the_results": {"notes": ["Within 1.5 eV of the Fermi level the density of states, per eV and atom and averaged over about 0.1 eV, is highest (1.34) at the lower end of that range. Within 1.5 eV of the Fermi level it is lowest (0.32) at +0.15 eV.", "The remaining notes are on the crystal's structure and ground state.", "In its magnetic order, a distortion strains the crystal by up to 0.5% and shifts atoms by up to 0.01 Å, which is averaged out in the structure that is given."]}, "run_times": {"this_property": ["Our DFT code, r²SCAN single point with density of states, 2 runs (10 atoms, 405 k-points, 2,601-point k-mesh for the density of states, spin-polarised): 3.6 to 3.8 min each on 16 vCPUs (AMD EPYC).", "Of these, the runs added for the analysis of the shells (methods run: r²SCAN) used 58 vCPU-minutes.", "Of these, the runs added for the analysis of the Fermi level (methods run: r²SCAN) used 61 vCPU-minutes.", "A calculation may also rest on runs that weren't added for it."]}}